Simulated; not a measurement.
{"formula": "Sc", "space_group": "P6_3/mmc", "property": "sound speeds, the Debye temperature, and rough estimates of the thermal conductivity", "method": {"name": "Christoffel's equation for sound, starting from the crystal as relaxed in r²SCAN", "program": "VASP 6.6.1", "run_in": "r²SCAN", "by_quantity": ["Debye temperature, longitudinal speed of sound, transverse speed of sound: r²SCAN, from the elastic constants"], "in_general": "The elastic constants, from strained cells in the ground state's own method, give the speeds and the Debye temperature. Cahill's model gives the conductivity of a glass, and Slack's formula a rough one for the crystal, with no scattering calculated and the anharmonicity guessed from Poisson's ratio. In our test on 51 measured crystals, with r²SCAN's elastic constants, Slack's was typically off by a factor of 2.6, either way. The ground state's own program gives the stresses. Our own scripts fit the elastic constants to them, and apply the published formulas."}, "values": {"longitudinal_sound_speed_of_a_polycrystal_in_km/s": 5.97, "shear_sound_speed_of_a_polycrystal_in_km/s": 3.53, "Debye_mean_of_the_sound_speeds_in_km/s": 3.9, "highest_sound_speed_in_any_direction_in_km/s": 6.42, "lowest_sound_speed_in_any_direction_in_km/s": 3.32, "acoustic_impedance_of_a_polycrystal_in_MRayl": 17.8, "Debye_temperature_from_the_elastic_constants_in_K": 397, "least_lattice_thermal_conductivity_at_300_K_by_Cahill's_model_in_W/(m_K)": 0.76, "lattice_thermal_conductivity_at_300_K_by_Slack's_formula_in_W/(m_K)": null}, "structure": {"cell": {"a": 3.287, "c": 5.337}, "sites": [["Sc", "2c", "1/3", "2/3", 0.25]], "relaxed_in": "r²SCAN", "starting_structure": "a measured one from the Crystallography Open Database"}, "notes_on_the_results": {"notes": ["Sound, from the elastic constants by VASP's r²SCAN: in a polycrystal 5.97 km/s lengthwise and 3.53 in shear, from a bulk modulus of 56.9 GPa, a shear modulus of 37.2 GPa and a density of 2.99 g/cm³. Its acoustic impedance is 17.8 MRayl.", "The three waves' speeds in km/s are 6.04, 3.44 and 3.32 along a; 6.42, 3.44 and 3.44 along c. Over all directions they range from 3.32 to 6.42.", "Debye temperature: 397 K, from a mean speed of 3.90 km/s, which is over the single crystal's directions and weights the slowest waves most.", "Cahill's model gives 0.76 W/(m K) at 300 K for the conductivity that its lattice would have as a glass, which is roughly the least that it could have.", "In r²SCAN it is a metal, whose electrons carry and scatter heat, so Slack's estimate is left out."]}, "run_times": {"this_calculation": ["The learned potential PET-OMat, finite-difference Hessian to precondition DFT's relaxation, 5 runs (2 atoms): 1 to 11 s each on 4 vCPUs (AMD EPYC), summing to 24 s.", "VASP, r²SCAN relaxation in a fixed cell for the elastic constants, 3 runs (2 atoms, 9,375 k-points, spin-polarised, 1 step): 1.9 to 3.2 min each on 16 vCPUs, summing to 8.1 min.", "VASP, r²SCAN relaxation in a fixed cell for the elastic constants, 2 runs (2 atoms, 9,375 k-points, spin-polarised, 3 steps): 30 to 32 min each on 32 vCPUs.", "Together these used 35 vCPU-hours."]}}